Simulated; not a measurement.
{"formula": "CeRu2Ge2", "space_group": "I4/mmm", "property": "relaxed structure and formation energy", "method": {"name": "r²SCAN", "program": "dft", "known_error": "On alloys and other crystals with few anions or none in our tests, it missed measured formation enthalpies by 0.05 eV per atom and volumes by 1.5% on average."}, "notes": ["A learned potential took the relaxation's first steps, and DFT finished it. No distortion of lower symmetry was looked for, except any that an order of spins or orbitals brings, so the crystal may be unstable against one.", "The hull is built from a list of measured and predicted phases of these elements, in the same method. Most of those were relaxed by a learned potential and then loosely by DFT, which in a few left the potential's cell as it was.", "In our tests the cohesive energies of 22 transition metals missed by 0.4 eV per atom on average, and a compound carries its elements' errors in proportion.", "The states at the Fermi level are averaged over about 0.1 eV.", "The formation energy is relative to fcc Ce, hcp Ru and diamond Ge.", "Our list of phases has no other structure of this formula, so none was compared.", "r²SCAN leaves the 4f electron of trivalent Ce at the Fermi level, which can make an insulator a metal. A partly filled 4f shell has several states in r²SCAN, and a calculation can end in one that is up to 0.1 eV per atom above the lowest.", "r²SCAN can give a metal moments that are too large, or that the real one lacks, and can choose the wrong order.", "The moment on Ce is the spin alone, without the orbital moment, which opposes the spin and is usually larger."], "values": {"formation_energy_eV_per_atom": -0.716, "energy_above_hull_meV_per_atom": 0, "cohesive_energy_eV_per_atom": 5.58, "band_gap_eV": 0.0, "states_at_fermi_level_per_eV_per_atom": 0.58, "unenhanced_sommerfeld_coefficient_mJ_per_K2_per_mol_of_atoms": 1.36, "density_g_per_cm3": 8.87, "volume_Å3_per_atom": 18.25, "magnetic_order": "ferromagnetic", "kind_of_order_is_decided_in_this_method": true, "net_moment_μB_per_formula_unit": 0.97, "dimensions_of_bonding": 3, "is_polar": false, "nearest_neighbours_Å": {"Ru–Ge": 2.43, "Ce–Ru": 3.28}, "neighbours": {"Ce": "8 Ru at 3.28 Å and 8 Ge at 3.31 Å [2 more Ge at 3.64 Å]", "Ru": "4 Ge at 2.43 Å, 4 Ru at 3.03 Å and 4 Ce at 3.28 Å", "Ge": "4 Ru at 2.43 Å, 1 Ge at 2.66 Å and 4 Ce at 3.31 Å [1 more Ce at 3.64 Å]"}, "lowest_mixture_of_other_formulas": [{"formula": "Ce4Ru7Ge6", "space_group": "Im-3m", "share_of_atoms": 0.773, "formation_energy_eV_per_atom": -0.705, "structure_is_by_analogy": true}, {"formula": "Ru2Ge3", "space_group": "Pbcn", "share_of_atoms": 0.136, "formation_energy_eV_per_atom": -0.326, "structure_is_from": "the Materials Project"}, {"formula": "Ce2Ru3Ge5", "space_group": "Ibam", "share_of_atoms": 0.091, "formation_energy_eV_per_atom": -0.673, "structure_is_by_analogy": true}], "energy_above_that_mixture_meV_per_atom": -66}, "measured": ["The measured magnetic order of its Ce atoms is ferromagnetic, at 2 K, by magnetisation measurements, on a single crystal (Dan et al., arXiv:2609.26587, 2026).", "The measured ordered moment of its Ce atoms is 1.98 μB, at 1.5 K, by neutron diffraction, on a polycrystal (Loidl et al., Physical Review B, 1992). In Ce the orbital moment opposes the spin and is often the larger, so the measured moment can't be compared with a calculated spin, and any nearness of the two is chance.", "The measured direction of the moments of its Ce atoms is along c, at 2 K, by magnetisation measurements, on a single crystal (Dan et al., arXiv:2609.26587, 2026).", "The measured Sommerfeld coefficient is 20 mJ/K² per mole of formula units (quoted by Daou et al., arXiv:cond-mat/0508613, 2005).", "A real order can be non-collinear, or repeat over a longer distance than any of the few arrangements that are calculated.", "An ordered moment that is measured by neutrons includes the orbital part, and in an antiferromagnet is lowered by zero-point fluctuations of the spins, while a calculated one is the spin within a sphere.", "Measured: Sommerfeld coefficient 4 mJ/(K² mol of atoms).", "Measured: Sommerfeld coefficient 4 mJ/(K²·mol of atoms).", "Measured: band gap 0 eV (a metal, no gap).", "Measured: saturation moment per atom 0.38 μB (ThCr2Si2 type, spontaneous moment, approximate).", "Measured: saturation moment per atom 0.43 μB."], "structure": {"cell": {"a": 4.283, "c": 9.952}, "sites": [["Ce", "2a", 0, 0, 0], ["Ru", "4d", 0, 0.5, 0.25], ["Ge", "4e", 0, 0, 0.3662]], "relaxed_in": "r²SCAN", "before_relaxation": {"source": "a calculated one from the Materials Project", "space_group": "I4/mmm", "cell": {"a": 4.272, "c": 9.968}, "sites": [["Ce", "2a", 0, 0, 0], ["Ru", "4d", 0, 0.5, 0.25], ["Ge", "4e", 0, 0, 0.367]]}}, "notes_on_the_results": {"notes": ["The relaxed crystal is itself among the listed phases, one from the Materials Project, and the Materials Project or the COD lists a sample in its space group."]}, "run_times": {"relaxation_and_ground_state": ["r²SCAN single point, 6 runs: from 25 s (5 atoms, 128 k-points, spin-polarised) to 3.2 min (5 atoms, 972 k-points, spin-polarised) on 4 vCPUs (Intel Xeon), summing to 7.5 min.", "r²SCAN single point, 4 runs (spin-polarised): from 51 s (10 atoms, 256 k-points, light settings) to 2.4 min (10 atoms, 512 k-points) on 16 vCPUs (Intel Xeon), summing to 6.0 min.", "r²SCAN relaxation (5 atoms, 400 k-points, spin-polarised, 6 steps): 1.8 min on 4 vCPUs (Intel Xeon).", "r²SCAN relaxation (10 atoms, 512 k-points, spin-polarised, 4 steps): 4.0 min on 16 vCPUs (Intel Xeon).", "r²SCAN single point with band energies (5 atoms, 1,024 k-points, bands at 210 k-points, spin-polarised): 94 s on 16 vCPUs (Intel Xeon).", "Together these used 3.7 vCPU-hours."]}}